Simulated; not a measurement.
{"formula": "Ti4W2Al3C3", "space_group": "C2/c", "property": "plasma frequency and Fermi velocity", "method": {"name": "r²SCAN", "program": "The DFT code and BoltzTraP2 26.3.1", "known_error": "In our tests on 28 metals, its plasma frequencies missed the measured ones by 13% in the median and were mostly too high, most of all in the magnets Fe and FeSn, at 1.7 and 2.6 times the measured."}, "notes": ["BoltzTraP2 interpolated the bands from 3798 irreducible k-points. The sums over the Fermi surface are at 300 K, without spin–orbit coupling. The plasma frequency is Drude's, unscreened. All electrons are taken to have one mean free path λ, which isn't calculated. Correlations that make electrons heavier are left out."], "values": {"plasma_frequency_eV": 2.89, "rms_fermi_velocity_1e5_m_per_s": 3.67, "resistivity_times_mean_free_path_1e-16_ohm_m2": 23.3, "lowest_plasma_frequency_eV": 1.65, "highest_plasma_frequency_eV": 3.47, "resistivity_times_mean_free_path_along_best_axis_1e-16_ohm_m2": 16.8, "resistivity_times_mean_free_path_along_worst_axis_1e-16_ohm_m2": 57.1}, "structure": {"cell": {"a": 9.039, "b": 5.225, "c": 13.96, "beta": 102.51}, "sites": [["Ti", "8f", 0.1126, 0.0808, 0.089], ["Ti", "8f", 0.2191, 0.0858, 0.411], ["W", "8f", 0.0578, 0.4141, 0.9163], ["Al", "4e", 0, 0.8975, 0.25], ["Al", "8f", 0.1572, 0.4267, 0.2493], ["C", "4c", 0.25, 0.25, 0], ["C", "8f", 0.0838, 0.2486, 0.5]], "relaxed_in": "r²SCAN", "starting_structure": "a calculated one from the Open Quantum Materials Database"}, "ground_state": {"method": "r²SCAN", "program": "dft", "energy_above_hull_meV_per_atom": 12, "magnetic_order": "none"}, "notes_on_the_results": {"notes": ["The plasma frequency is 3.47 eV at 3° from a, 3.21 along b and 1.65 at 3° from the normal to the ab plane, with a root mean square of 2.89. On their own k-mesh, these sums have 0.32 states per eV and atom at the Fermi level.", "The resistivity times λ is 16.8 × 10⁻¹⁶ Ω m² at 3° from a, 19.3 along b and 57.1 at 3° from the normal to the ab plane, with a harmonic mean of 23.3."]}, "run_times": {"this_property": ["r²SCAN single point with band energies, 13 runs (24 atoms, 160 k-points): from 20 s (bands at 70 k-points) to 94 s (bands at 949 k-points) on 16 vCPUs, summing to 13 min.", "BoltzTraP2, band interpolation and Boltzmann transport, 4 runs (24 atoms): from 3 s (8 bands, 70 irreducible k-points) to 10 s (9 bands, 1,313 irreducible k-points) on 4 vCPUs (AMD EPYC), summing to 23 s.", "BoltzTraP2, band interpolation and Boltzmann transport (24 atoms, 9 bands, 3,798 irreducible k-points): 43 s on 32 vCPUs (AMD EPYC).", "Together these used 4.0 vCPU-hours."]}}